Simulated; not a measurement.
{"formula": "K3Cu2HP4O14", "space_group": "P-1", "property": "magnetic ordering temperature, exchange couplings and magnons", "method": {"name": "r²SCAN+U (U = 3 eV on Cu) fit to collinear orders' energies, with a classical Monte Carlo", "program": "The DFT code and UppASD 6.0.2", "known_error": "Our tests had too few crystals with such spins to give its error."}, "notes": ["The couplings are from the energies of collinear orders, with the relaxed crystal held. 16 runs were made, in cells of up to 48 atoms. The k-meshes have 16 to 32 points.", "Without a U, this fit gave KCuF₃ five times its measured temperature, so with spins on Cu its temperatures may be far too high.", "The Curie–Weiss temperature is much rougher than an ordering temperature, and can have the wrong sign where couplings compete.", "A coupling's neighbours are the number of such pairs that an atom of its first site has, on average.", "With the same couplings, quantum spins S would have mean-field and Curie–Weiss temperatures (S + 1)/S times as large as these classical ones.", "With a U the couplings and magnons may still be too strong. Classical spins order too low, which can hide that in the temperature.", "The remaining notes are on the crystal's structure and ground state.", "In our tests on ten oxides and oxychlorides of divalent Cu, the gap in r²SCAN with a U missed measured ones by 0.4 eV on average, and was from 1.0 too narrow to 0.4 too wide.", "r²SCAN+U can choose the wrong magnetic order, or give one to a crystal that really has none."], "caution": "Some of these results are doubtful; see the notes after them.", "values": {"neel_temperature_K": null, "mean_field_temperature_K": 37, "curie_weiss_temperature_K": -34, "model_keeps_the_order": true, "magnon_bandwidth_meV": 20, "fastest_magnon_speed_km_per_s": 15, "mean_spins_with_what_they_induce_μB": {"Cu": 1.0}, "chief_couplings": [{"pair": "Cu–Cu", "distance_Å": 5.27, "neighbours": 2, "spins": "opposed", "J_meV": -4.72}, {"pair": "Cu–Cu", "distance_Å": 5.53, "neighbours": 2, "spins": "opposed", "J_meV": 0.15}, {"pair": "Cu–Cu", "distance_Å": 5.64, "neighbours": 2, "spins": "parallel", "J_meV": 0.17}, {"pair": "Cu–Cu", "distance_Å": 6.37, "neighbours": 1, "spins": "opposed", "J_meV": -0.07}]}, "structure": {"cell": {"a": 5.271, "b": 5.534, "c": 12.726, "alpha": 90.58, "beta": 100.43, "gamma": 117.17}, "sites": [["K", "1a", 0, 0, 0], ["K", "2i", 0.2034, 0.8511, 0.5638], ["Cu", "2i", 0.0273, 0.7716, 0.2802], ["H", "1e", 0.5, 0.5, 0], ["P", "2i", 0.4122, 0.4661, 0.3409], ["P", "2i", 0.4391, 0.7062, 0.1482], ["O", "2i", 0.2353, 0.1162, 0.8101], ["O", "2i", 0.2543, 0.3779, 0.6231], ["O", "2i", 0.2561, 0.8397, 0.1694], ["O", "2i", 0.2692, 0.6345, 0.3733], ["O", "2i", 0.2861, 0.1834, 0.3761], ["O", "2i", 0.3445, 0.4343, 0.2106], ["O", "2i", 0.3645, 0.6023, 0.0292]], "relaxed_in": "r²SCAN+U (U = 3 eV on Cu)", "starting_structure": "a calculated one from the Materials Project"}, "ground_state": {"method": "r²SCAN+U", "program": "dft", "energy_above_hull_meV_per_atom": 0, "magnetic_order": "antiferromagnetic"}, "notes_on_the_results": {"notes": ["They are fitted to E = −Σ J e·e over pairs of unit vectors, so a positive J favours parallel spins. There are 7 couplings, out to 7.6 Å, which take in those of longer bonds. Of the couplings, 3 are too small to tell from none, and taken as none. The fit misses the energies by 0.02 meV per spin, where those energies span 9.9 meV per spin.", "All of one atom's couplings add up to: Cu +9.56 meV. In such a sum each counts as positive where it favours this order. In the model, parallel spins lie 9.2 meV per spin above this order, with the structure held.", "In the model this order is stable against every small turn, so no spiral, canting or other order lies lower.", "In a classical Monte Carlo (UppASD) it orders at 3.9 K, against 37 K in mean field. Its couplings of over a twentieth of the strongest join the spins only into chains. The Monte Carlo's figure then rests on what little holds the order together, and on the shape of the sample that was simulated, so it isn't given as a value. Whether and where the real crystal orders would also depend on quantum fluctuations and on the anisotropy, which is left out.", "The magnons are from linear spin-wave theory without anisotropy. The long waves' speed in the slowest direction couldn't be settled."]}, "run_times": {"this_property": ["r²SCAN+U single point, 16 runs (spin-polarised): from 16 s to 26 s (both of those: 48 atoms, 16 k-points) on 16 vCPUs (AMD EPYC), summing to 5.5 min.", "UppASD, classical Heisenberg Monte Carlo temperature scan with the model's ground state and spin waves (4 spins and 14 couplings per cell, supercells of some thousands of spins): 20 s on 16 vCPUs (AMD EPYC).", "Together these used 93 vCPU-minutes."]}}